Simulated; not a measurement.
{"material": "amorphous Zn₅₀Sn₃₈Ga₁₂ oxide", "nominal_atomic_percent": {"Ga": 4.92, "O": 59.02, "Sn": 15.57, "Zn": 20.49}, "how_its_cells_were_made": "The learned potential PET-MAD-S 1.6 cooled 6 melts of about 100 atoms (starting temperature 3000 to 3500 K) at 67 to 78 K/ps, with its pressure corrected to DFT's, to 45% of their starting temperature, and then to 300 K in a few ps. VASP, in r²SCAN+rVV10 without spin, then relaxed each glass's atoms and volume at 0 K. Springs kept the hot anions from pairing. So fast a quench leaves more disorder than a real glass has, and the composition may really crystallise or unmix.", "cell": "Number 6 of 6. One cell's values scatter about the glass's.", "atoms_in_the_cell": {"Ga": 6, "O": 60, "Sn": 15, "Zn": 21}, "structure": {"method": "A learned potential's quench, last relaxed in r²SCAN+rVV10 by our DFT code.", "cubic_cell_side_angstrom": 10.714, "positions_angstrom": {"Ga": [[3.29, 1.6, 6.34], [6.52, 6.47, 0.88], [9.08, 1.91, 3.84], [3.94, 7.59, 0.54], [6.11, 0.93, 9.19], [7.58, 7.4, 6.12]], "O": [[6.3, 7.21, 9.62], [7.31, 1.16, 7.69], [7.28, 3.76, 7.58], [1.56, 2.17, 6.7], [7.18, 8.27, 4.51], [3.41, 8.05, 2.44], [2.9, 10.52, 6.82], [8.86, 0.22, 4.61], [4.7, 5.98, 0.92], [0.59, 1.67, 10.28], [0.01, 6.21, 10.06], [5.63, 10.09, 3.08], [7.47, 8.75, 7.41], [6.18, 6.34, 6.79], [7.06, 4.76, 0.08], [7.88, 2.86, 4.91], [5.78, 0.88, 5.2], [8.53, 9.5, 2.19], [6.82, 0.7, 0.22], [3.77, 5.46, 3.67], [9.15, 6.5, 6.27], [0.8, 5.58, 4.74], [6.49, 6.15, 3.02], [3.26, 1.84, 4.53], [0.54, 9.23, 1.71], [4.58, 5.08, 8.67], [5.75, 4.1, 5.01], [1.33, 9.62, 9.01], [5.9, 8.23, 1.32], [8.4, 6.92, 1.1], [0.98, 0.05, 4.45], [8.9, 5.19, 3.39], [2.56, 6.78, 10.16], [3.68, 8.05, 7.88], [1.87, 8.08, 4.98], [9.54, 9.03, 9.74], [8.2, 2.74, 2.26], [5.68, 3.29, 2.24], [5.67, 2.63, 9.74], [3.57, 9.34, 0.05], [10.28, 3.74, 7.63], [10.05, 7.98, 3.93], [1.2, 6.08, 2.04], [0.94, 6.83, 7.56], [8.61, 2.65, 10.16], [2.99, 3.73, 0.46], [2.77, 0.83, 2.07], [10.59, 2.93, 4.41], [5.19, 10.22, 8.6], [10.36, 9.28, 6.55], [9.94, 0.89, 7.85], [10.46, 4.18, 1.02], [1.77, 3.53, 2.75], [4.58, 2.51, 7.22], [8.43, 5.96, 8.88], [3.02, 5.38, 6.38], [1.92, 4.39, 8.92], [3.05, 1.4, 9.33], [10.37, 1.21, 2.48], [4.55, 7.68, 5.02]], "Sn": [[2.86, 6.13, 8.21], [3.21, 10.12, 8.91], [0.09, 7.49, 5.76], [1.53, 1.72, 3.47], [2.27, 6.75, 3.58], [7.13, 4.18, 3.47], [1.5, 5.09, 0.16], [0.07, 4.59, 3.06], [6.54, 5.32, 8.71], [5.43, 8.04, 3.27], [6.32, 2.49, 6.23], [4.7, 5.68, 5.48], [10.19, 9.91, 3.31], [8.81, 2.53, 8.19], [6.88, 2.75, 0.63]], "Zn": [[8.74, 10.2, 7.1], [5.62, 8.36, 8.17], [7.04, 10.3, 4.53], [3.29, 8.78, 6.07], [2.42, 1.82, 0.44], [4.56, 0.88, 3.56], [10.57, 0.0, 9.56], [0.59, 7.91, 9.31], [2.36, 9.7, 1.56], [8.47, 7.16, 3.12], [9.08, 5.35, 0.1], [6.84, 9.96, 1.4], [0.73, 3.84, 5.98], [9.97, 2.25, 0.84], [10.1, 5.63, 8.03], [4.05, 4.4, 1.98], [1.21, 2.54, 8.6], [8.14, 7.89, 9.18], [3.91, 3.29, 9.17], [0.79, 0.14, 6.45], [9.63, 8.47, 0.88]]}}, "density": {"method": "The volume that VASP's r²SCAN+rVV10 gave after the learned potential's quench.", "known_error": "It was 4% from the measured density (root mean square) in 45 oxide glasses and dense films.", "g_per_cm3": 6.12}, "thermal_conductivity": {"method": "Calculated by the harmonic theory of Allen and Feldman, in r²SCAN+rVV10 without spin, by our plane-wave PAW DFT code. That relaxed the cell's atoms again at its volume, to 0.003 eV/Å, and found its force constants by perturbation theory, at 500 eV and Γ. They were interpolated to 4×4×4 wavevectors, with the long-ranged forces of the Born charges. A mode's diffusivity sums its couplings to the others by the heat flux, and we gave that sum's delta function a Gaussian's standard deviation of 0.99 meV, which is four spacings of the lower half of the modes. The modes have Bose–Einstein statistics, and the structure is frozen at every temperature. Anharmonicity, the long free paths of sound waves, any electrons' heat and a film's interfaces are left out.", "known_error": "It usually reads low, and it failed its check on films. For about 55 bulk oxide glasses at room temperature, it gave a median 0.8 of the measured value, and 0.65 to 1.1 for eight in ten. About a quarter of those were measured as diffusivities, which we multiplied by our own heat capacities. For 19 oxide and nitride films the median was 0.8 too, but that range was 0.5 to 1.6, and it predicted the changes between one laboratory's films no better than assuming none. In–Zn and In–Ga–Zn oxides read 0.45 to 0.75, and no oxide of Hf or Zr could be checked. Other temperatures are nearly unchecked, and the cold values can be much lower still, as Si₃N₄'s was at 100 K.", "at_300_k_w_per_m_k": 0.84, "along_x_y_and_z_at_300_k_w_per_m_k": [0.895, 0.83, 0.795], "by_temperature_w_per_m_k": {"100 K": 0.466, "150 K": 0.618, "200 K": 0.72, "250 K": 0.791, "300 K": 0.84, "400 K": 0.899, "500 K": 0.931, "600 K": 0.95}}, "dielectric_response": {"method": "Perturbation theory in r²SCAN+rVV10 by our DFT code, on a shifted 2×2×2 mesh, with the ions' part from the harmonic modes at Γ. One soft mode can dominate that part in a cell.", "known_error": "These weren't themselves checked against measurements. In 356 oxide cells both constants were a median 2% above those of a method in VASP, whose static constant erred by about 25% against measured oxides. That one was 1.6 to 1.8 times too high for five of nine films with much La or Zr, and only 0.4 to 0.6 of the four highest measured constants, those of Nb₂O₅, SrTa₂O₆, LaLuO₃ and a bismuth borate.", "electronic_dielectric_constant": 4.18, "static_dielectric_constant": 14.7, "mean_born_charges_e": {"Ga": 2.97, "O": -2.06, "Sn": 3.99, "Zn": 2.19}}, "run_times": ["r²SCAN+rVV10 relaxation, perturbation theory with a field and Allen–Feldman sums in our DFT code (102 atoms): 635 s on 16 vCPUs (AMD EPYC)."]}